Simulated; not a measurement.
{"material": "GaN with Zn on 8.33% of the cation sites and Zr on 8.33% of the cation sites, as a (0001) film at 0% biaxial strain", "wanted": "its permittivity, stiffness and piezoelectric constants", "series": ["GaN with 4 X on cation sites and 4 Zr on cation sites, in a cell of 48 formula units, as a film at 0% strain: the element X changes", "GaN with 4 Zn on cation sites and 4 X on cation sites, in a cell of 48 formula units, as a film at 0% strain: the element X changes", "GaN with n Zn on cation sites and n Zr on cation sites, in a cell of 48 formula units, as a film at 0% strain: the number n changes", "GaN with 4 Zn on cation sites and 4 Zr on cation sites, in a cell of 48 formula units, as a film: the strain changes"], "method": "Plane-wave PAW DFT in our DFT code, at 0 K, in a neutral periodic cell of 48 formula units, Ga40Zn4Zr4N48, with a smooth cutoff centred at 570 eV (510 in HSE06). Structures were searched with the learned potential PET-MAD, and relaxed on the forces of r²SCAN+rVV10. The cations are in one fixed quasi-random arrangement. The film is a bulk cell with no surfaces, whose plane is held at this strain from the same composition's stress-free wurtzite phase (positive is tensile). Its height is free. Values in r²SCAN, PBEsol and LDA are each relaxed again in that functional, on its own lattice. Gaps are between the last filled and the first empty level on four k-points that include Γ, after a search for lower electronic states, and HSE06's are on the r²SCAN+rVV10 structures. Optical permittivities and Born charges are by perturbation theory, on k-points that our DFT code refines. The ions' harmonic response, the stiffness and the Berry phases are by finite differences on a shifted 2×2×2 k-mesh.", "definitions": "Permittivities are relative and at fixed strain, stiffnesses are at fixed field, and piezoelectric constants are the proper ones. All are those of one domain, with no part from moving walls, hopping defects or a change of phase. Axis 3 is c, from a cation to the anion that it bonds along c, and the tensors are averaged about it. d33f = e33/C33 and e31f = e31 − e33·C13/C33 are a clamped film's, kt² = e33²/(e33² + ε₀·ε33·C33), and the sound speed is the longitudinal one at open circuit. Stiffnesses are the slopes of the stress in the strained state, and C13 is that of σ3. The effective polar frequency is that at which one vibration with all the Born charges' strength would give the ions' part of the permittivity. The shifts are means along axis 3, for a field or a strain along it, and linearity is tested only there. Coordinations are Hoppe's effective ones.", "known_errors": ["Mean errors of r²SCAN+rVV10 against measurements at room temperature, with marks that were set beforehand: undoped wurtzites' stiffness, 5% on 15 values (mark 10%); undoped wurtzites' piezoelectric constants, 17% on 6 values (mark 20%); undoped wurtzites' static permittivity, 8% on 5 values (mark 15%); d33 in wurtzite alloys other than AlScN, 57% on 4 values (mark 30%), which misses; their gain in d33, 37% on 6 changes with doping (mark 50%); wurtzites' optical permittivity, 12% on 11 values (mark 10%) and 37% on 5 changes with doping (mark 50%), which misses.", "For GaN alone, the sizes were off by these amounts: static permittivity +0 to +1% (2 values); stiffness −2 to +5% (5 values); optical permittivity +1% (1 value).", "Most alloys' measured values are films' or resonators', and laboratories differ by up to about half, so that error may not all be the method's. Strained films, GaN's piezoelectric constants and hosts other than AlN, GaN and ZnO weren't checked against measurements.", "Against denser k-meshes, in three alloys, the semilocal permittivities, stiffnesses and e33 moved by 0.2% at most, and the shears' e by under 2%.", "In 8 polar cells VASP, along our DFT code's patterns of shifts, differed on average by 12.6% in the ions' part of ε33, 1.2% in e33 and 0.3% in C33.", "In 12 nitride alloys, the standard deviation between two or three quasi-random arrangements was 0 to 8% in e33, 1 to 12% in d33f and 0 to 5% in ε33."], "phases": {"wurtzite": {"static_permittivity_33": {"r²SCAN+rVV10": 12.95, "r²SCAN": 13.07, "PBEsol": 13.79, "LDA": 13.29}, "static_permittivity_11": {"r²SCAN+rVV10": 10.41, "r²SCAN": 10.48, "PBEsol": 11.05, "LDA": 10.65}, "optical_permittivity_33": {"r²SCAN+rVV10": 5.97, "r²SCAN": 5.96, "PBEsol": 6.55, "LDA": 6.37}, "optical_permittivity_11": {"r²SCAN+rVV10": 5.75, "r²SCAN": 5.74, "PBEsol": 6.28, "LDA": 6.11}, "e33_C_per_m2": {"r²SCAN+rVV10": 1.2, "r²SCAN": 1.13, "PBEsol": 1.19, "LDA": 1.27}, "e31_C_per_m2": {"r²SCAN+rVV10": -0.51, "r²SCAN": -0.48, "PBEsol": -0.51, "LDA": -0.55}, "e15_C_per_m2": {"r²SCAN+rVV10": -0.31, "r²SCAN": -0.28, "PBEsol": -0.29, "LDA": -0.32}, "d33f_pm_per_V": {"r²SCAN+rVV10": 3.59, "r²SCAN": 3.4, "PBEsol": 3.76, "LDA": 3.76}, "e31f_C_per_m2": {"r²SCAN+rVV10": -0.9, "r²SCAN": -0.83, "PBEsol": -0.89, "LDA": -0.97}, "thickness_coupling_kt2_percent": {"r²SCAN+rVV10": 3.6, "r²SCAN": 3.2, "PBEsol": 3.5, "LDA": 3.9}, "C33_GPa": {"r²SCAN+rVV10": 335, "r²SCAN": 331, "PBEsol": 316, "LDA": 338}, "C11_GPa": {"r²SCAN+rVV10": 326, "r²SCAN": 324, "PBEsol": 309, "LDA": 329}, "C12_GPa": {"r²SCAN+rVV10": 139, "r²SCAN": 134, "PBEsol": 131, "LDA": 141}, "C13_GPa": {"r²SCAN+rVV10": 108, "r²SCAN": 104, "PBEsol": 103, "LDA": 112}, "C44_GPa": {"r²SCAN+rVV10": 84, "r²SCAN": 85, "PBEsol": 79, "LDA": 83}, "sound_speed_along_c_km_per_s": {"r²SCAN+rVV10": 7.58, "r²SCAN": 7.54, "PBEsol": 7.37, "LDA": 7.53}, "gap_eV": {"r²SCAN+rVV10": 2.05, "r²SCAN": 2.06, "PBEsol": 1.61, "LDA": 1.8, "HSE06": 2.92}, "lattice_constants_A": {"r²SCAN+rVV10": [3.224, 5.194], "r²SCAN": [3.231, 5.205], "PBEsol": [3.227, 5.202], "LDA": [3.197, 5.156]}, "what_explains_them_in_r²SCAN+rVV10": {"c_over_a": 1.611, "mean_u": 0.38, "least_and_most_buckling_of_a_column_A": [0.46, 0.67], "volume_per_cation_site_A3": 23.37, "density_g_per_cm3": 6.051, "by_element": {"Ga": {"coordination": 4.0, "bond_A": 1.948, "bader_charge_e": 1.66, "born_charge_11_33_e": [2.68, 2.8], "shift_against_N_pm_per_MV_per_cm": 0.27, "shift_against_N_pm_per_percent_of_strain": 0.87}, "Zn": {"coordination": 4.0, "bond_A": 2.034, "bader_charge_e": 1.11, "born_charge_11_33_e": [1.92, 2.11], "shift_against_N_pm_per_MV_per_cm": 0.33, "shift_against_N_pm_per_percent_of_strain": 1.0}, "Zr": {"coordination": 4.0, "bond_A": 2.058, "bader_charge_e": 2.3, "born_charge_11_33_e": [3.83, 4.44], "shift_against_N_pm_per_MV_per_cm": 0.54, "shift_against_N_pm_per_percent_of_strain": 2.49}, "N": {"coordination": 3.9, "bond_A": 1.963, "bader_charge_e": -1.67, "born_charge_11_33_e": [-2.71, -2.88]}}, "mean_stress_in_the_plane_GPa": 0.0, "effective_polar_frequency_11_33_per_cm": [535, 466], "ions'_part_of_the_permittivity_33": {"linear": 6.98, "between fields of ±1 MV/cm": 6.98}, "with_the_ions_clamped": {"e33_C_per_m2": -0.92, "C33_GPa": 427}, "ions'_part_of_e33_C_per_m2": {"linear": 2.12, "between strains of ±0.5%": 2.12}}}}, "changes": {"from": "GaN with Zn on 8.33% of the cation sites and Zr on 8.33% of the cation sites, stress-free", "the wurtzite phase's static permittivity along c": {"r²SCAN+rVV10": 0.0, "r²SCAN": 0.0, "PBEsol": 0.0, "LDA": 0.0, "methods_agree_on_the_sign": "too close to tell"}, "the wurtzite phase's e33, in C/m²": {"r²SCAN+rVV10": 0.0, "r²SCAN": 0.01, "PBEsol": 0.0, "LDA": 0.0, "methods_agree_on_the_sign": "too close to tell"}, "the wurtzite phase's d33 with its plane clamped, in pm/V": {"r²SCAN+rVV10": 0.0, "r²SCAN": 0.0, "PBEsol": -0.01, "LDA": 0.0, "methods_agree_on_the_sign": "too close to tell"}, "the wurtzite phase's thickness coupling kt², in %": {"r²SCAN+rVV10": 0.0, "r²SCAN": 0.0, "PBEsol": 0.0, "LDA": 0.0, "methods_agree_on_the_sign": "too close to tell"}, "the wurtzite phase's C33, in GPa": {"r²SCAN+rVV10": 0, "r²SCAN": 0, "PBEsol": 0, "LDA": 0, "methods_agree_on_the_sign": "too close to tell"}}, "r²SCAN+rVV10_structure_of_the_wurtzite_phase": {"cell_A": [[9.671, 0.0, 0.0], [0.0, 11.167, 0.0], [0.0, 0.0, 10.387]], "fractional_positions": {"Ga": "0.9987 0.9995 0.9980; 0.1664 0.2468 0.9986; 0.0021 0.1619 0.2514; 0.1659 0.4086 0.2502; 0.0002 0.9989 0.5020; 0.1657 0.2436 0.5026; 0.0001 0.1655 0.7499; 0.1653 0.4134 0.7522; 0.0041 0.5022 0.9949; 0.1614 0.7549 0.9934; 0.0013 0.6721 0.2542; 0.1642 0.9247 0.2527; 0.9980 0.5006 0.5068; 0.1633 0.7583 0.5048; 0.0013 0.6682 0.7485; 0.1674 0.9190 0.7493; 0.3340 0.0002 0.9977; 0.5014 0.2476 0.9980; 0.3324 0.1663 0.2512; 0.4999 0.4040 0.2501; 0.5018 0.2420 0.5033; 0.3348 0.1642 0.7498; 0.3337 0.4939 0.9961; 0.4997 0.7558 0.9887; 0.5000 0.9290 0.2540; 0.5005 0.7591 0.5083; 0.4985 0.9195 0.7499; 0.8317 0.2444 0.9936; 0.6655 0.1595 0.2513; 0.6677 0.9985 0.5019; 0.8334 0.2453 0.5054; 0.6645 0.1655 0.7507; 0.8332 0.4161 0.7530; 0.6623 0.4985 0.9897; 0.8369 0.7538 0.9932; 0.8352 0.9234 0.2516; 0.6708 0.4981 0.5105; 0.8362 0.7529 0.5063; 0.6670 0.6682 0.7495; 0.8338 0.9184 0.7513", "Zn": "0.3326 0.0019 0.5023; 0.5005 0.4120 0.7520; 0.3319 0.6694 0.7570; 0.6667 0.9998 0.9989", "Zr": "0.3274 0.6700 0.2300; 0.3346 0.4987 0.5021; 0.8370 0.4121 0.2445; 0.6685 0.6733 0.2484", "N": "0.9996 0.0018 0.1872; 0.1636 0.2472 0.1878; 0.9984 0.1654 0.4392; 0.1558 0.4121 0.4381; 0.9993 0.0015 0.6889; 0.1658 0.2485 0.6901; 0.0003 0.1660 0.9381; 0.1658 0.4140 0.9408; 0.0109 0.5068 0.1866; 0.1530 0.7610 0.1851; 0.9996 0.6652 0.4411; 0.1598 0.9168 0.4365; 0.9998 0.4995 0.6930; 0.1612 0.7541 0.6895; 0.0003 0.6659 0.9372; 0.1657 0.9189 0.9391; 0.3314 0.0019 0.1885; 0.5021 0.2433 0.1885; 0.3328 0.1751 0.4356; 0.5136 0.4113 0.4378; 0.3319 0.9999 0.6950; 0.4998 0.2424 0.6870; 0.3329 0.1674 0.9402; 0.4985 0.4147 0.9467; 0.3336 0.4864 0.1949; 0.5012 0.7645 0.1830; 0.3333 0.6767 0.4336; 0.5063 0.9163 0.4382; 0.3257 0.4980 0.6929; 0.5045 0.7526 0.6921; 0.3305 0.6647 0.9642; 0.4943 0.9167 0.9361; 0.6686 0.9986 0.1943; 0.8340 0.2389 0.1856; 0.6698 0.1651 0.4395; 0.8348 0.4151 0.4435; 0.6686 0.9997 0.6892; 0.8338 0.2506 0.6917; 0.6661 0.1717 0.9360; 0.8352 0.4169 0.9461; 0.6585 0.4975 0.1849; 0.8431 0.7562 0.1853; 0.6678 0.6656 0.4464; 0.8346 0.9154 0.4399; 0.6730 0.5027 0.6938; 0.8344 0.7509 0.6916; 0.6676 0.6675 0.9429; 0.8395 0.9149 0.9365"}}, "run_times": ["one phase's search with PET-MAD, and its r²SCAN+rVV10 relaxations in our DFT code (96 atoms): 164 s on 4 vCPUs (AMD EPYC).", "one phase's search with PET-MAD, and its r²SCAN+rVV10 relaxations in our DFT code (96 atoms): 124 s on 8 vCPUs (AMD EPYC).", "one phase's r²SCAN+rVV10 relaxations in our DFT code as a clamped film, with starts and steps from PET-MAD (96 atoms): 116 s on 8 vCPUs (Intel Xeon).", "r²SCAN+rVV10 relaxations and responses to fields and strains, for 1 phase, in our DFT code (96 atoms): 5,379 s on 16 vCPUs (Intel Xeon).", "the phases relaxed again in r²SCAN, in our DFT code, with steps from PET-MAD (96 atoms): 103 s on 8 vCPUs (Intel Xeon).", "r²SCAN relaxations and responses to fields and strains, for 1 phase, in our DFT code (96 atoms): 2,844 s on 16 vCPUs (AMD EPYC).", "the phases relaxed again in PBEsol, in our DFT code, with steps from PET-MAD (96 atoms): 116 s on 8 vCPUs (AMD EPYC).", "PBEsol relaxations and responses to fields and strains, for 1 phase, in our DFT code (96 atoms): 6,322 s on 16 vCPUs (Intel Xeon).", "the phases relaxed again in LDA, in our DFT code, with steps from PET-MAD (96 atoms): 100 s on 8 vCPUs (Intel Xeon).", "LDA relaxations and responses to fields and strains, for 1 phase, in our DFT code (96 atoms): 7,115 s on 16 vCPUs (Intel Xeon).", "HSE06 single points in our DFT code, with a search for lower electronic states (96 atoms): 14 s on one H100."]}